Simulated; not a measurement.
{"formula": "Na2Ag3Cl8", "space_group": "C2/m", "property": "electric field gradients and quadrupole couplings", "method": {"name": "r²SCAN+rVV10", "program": "dft", "known_error": "In our tests on 74 crystals, none a known magnet or with a U, 83 quadrupole couplings lay typically 10% from the measured ones, but small ones can be far off, and in four salts with nearly degenerate d orbitals Fe's Mössbauer splittings were mostly 1.6 to 3 times too large."}, "notes": ["The gradients are for atoms at rest. Vzz is the tensor's principal value of largest size. A coupling is the size of eQVzz/h, for the isotope's tabulated quadrupole moment Q (Stone, IAEA, INDC(NDS)-0833, 2021). A site's number counts its element's sites in the structure's order.", "The gradients are those of the magnetic state, whose order, uneven filling of the orbitals or slight distortion can give a site a gradient or an asymmetry that the structure's symmetry forbids. Where it makes a site's atoms differ, the largest is given. An NQR line leaves out the hyperfine field of that order, which would split it.", "The remaining notes are on the crystal's structure and ground state.", "Without a U, r²SCAN+rVV10 can turn an insulating oxide or halide with moments into a metal.", "r²SCAN+rVV10 can give a metal moments that are too large, or that the real one lacks, and can choose the wrong order."], "caution": "Some of these results are doubtful; see the notes after them.", "structure": {"cell": {"a": 13.396, "b": 7.166, "c": 6.941, "beta": 104.85}, "sites": [["Na", "4i", 0.2623, 0, 0.8308], ["Ag", "2a", 0, 0, 0], ["Ag", "4h", 0, 0.2527, 0.5], ["Cl", "4i", 0.1182, 0, 0.4425], ["Cl", "4i", 0.3782, 0, 0.5434], ["Cl", "8j", 0.1124, 0.2368, 0.9245]], "relaxed_in": "r²SCAN+rVV10", "starting_structure": "a calculated one from the Alexandria database"}, "values": {"sites": {"Na": {"Vzz_1e21_V_per_m2": -0.42, "asymmetry": 0.08, "isotope": "23Na", "quadrupole_coupling_size_MHz": 1.05, "highest_NQR_line_MHz": 0.526}, "Ag1": {"Vzz_1e21_V_per_m2": -5.0, "asymmetry": 0.01}, "Ag2": {"Vzz_1e21_V_per_m2": -7.03, "asymmetry": 0.08}, "Cl1": {"Vzz_1e21_V_per_m2": -10.1, "asymmetry": 0.21, "Vzz_axis": "at 87° to its shortest bond (to Ag)", "isotope": "35Cl", "quadrupole_coupling_size_MHz": 20.0, "highest_NQR_line_MHz": 10.1}, "Cl2": {"Vzz_1e21_V_per_m2": -13.9, "asymmetry": 0.14, "Vzz_axis": "at 90° to its shortest bond (to Ag)", "isotope": "35Cl", "quadrupole_coupling_size_MHz": 27.5, "highest_NQR_line_MHz": 13.8}, "Cl3": {"Vzz_1e21_V_per_m2": 16.5, "asymmetry": 0.28, "Vzz_axis": "towards a neighbouring Ag", "isotope": "35Cl", "quadrupole_coupling_size_MHz": 32.7, "highest_NQR_line_MHz": 16.5}}}, "ground_state": {"method": "r²SCAN+rVV10", "program": "dft", "energy_above_hull_meV_per_atom": 39, "magnetic_order": "antiferromagnetic", "kind_of_order_is_decided_in_this_method": false}, "notes_on_the_results": {"notes": ["By Löwdin's projections, Cl1's p orbital along the axis of Vzz holds 1.94 electrons, and the two across it 1.77 each on average; Cl2's p orbital along the axis of Vzz holds 1.97 electrons, and the two across it 1.76 each on average; Cl3's p orbital along the axis of Vzz holds 1.68 electrons, and the two across it 1.95 each on average. These counts move charge from anions to cations, so they compare only between sites with like neighbours, and to about 0.03 electron. In our tests such counts followed large changes of a gradient, but not always those of about 10%.", "At Na, Ag1 and Ag2, a coarser mesh of k-points may change the gradient by up to a quarter, or by 0.04 × 10²¹ V/m² where it is small.", "The remaining notes are on the crystal's structure and ground state.", "The magnetic order is undecided, since the lowest states are too close to rank with confidence."]}, "run_times": {"this_property": ["r²SCAN+rVV10 single point with electric field gradients, 2 runs (26 atoms, spin-polarised): 89 s (90 k-points) and 1.9 min (168 k-points) on 16 vCPUs (Intel Xeon).", "r²SCAN+rVV10 single point (26 atoms, 150 k-points, spin-polarised): 2.6 min on 16 vCPUs (Intel Xeon).", "Together these used 97 vCPU-minutes."]}}